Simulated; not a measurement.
{"fragment": "CH3", "formula": "CH3", "covered_by": "CH3*, 9 in the cell, or 8.2 a nm²", "face": "Ir(211)", "about": "Part of a network of reactions for the thermal atomic layer deposition of Ir on itself. The slab was cut from the crystal at rev-vdW-DF2's lattice (a = 3.859 Å), and is 8.5 Å thick, with its lowest 50% of atoms held. It has (111) terraces three atoms wide, between (100) steps. In rev-vdW-DF2's tests of this slab with Cl, CO and an adatom, a finer k-mesh than the energies' moved an energy of adsorption by up to 0.008 eV (0.4%), a wider cell (where the site was the same) by 0.009 eV (0.5%), and more held layers by 0.02 eV (1.2%), where the percentages are of those energies' mean size.", "method": "Plane-wave PAW DFT in our DFT code. rev-vdW-DF2 made the structures and vibrations, from starts that learned potentials proposed, and r²SCAN+rVV10, optB88-vdW and RPBE are single points on those structures. optB88-vdW is close kin to rev-vdW-DF2, so their agreement shows little. RPBE has no dispersion, so it binds large fragments too weakly, to the slab and to each other. A star marks what is adsorbed. Energies are electronic, with no zero-point energy unless they say so. PET-MAD ran with D3 dispersion. The slab is Ir72, with its lowest 36 atoms held, in a cell of 1.09 nm² by 25 Å, with a dipole correction. Its k-mesh is 2×2 shifted for structures and 3×3 shifted for energies, which are extrapolated from a Gaussian smearing of 0.2 eV. Each energy had a search for lower electronic states. rev-vdW-DF2's also tested for a magnet, and the other methods have spin only where it found one. In a bond or a structure the slab's atoms are marked (s) and the layer's (l), and z is from the slab's highest atom under the layer alone. Atoms count as bonded within 1.22 times the sum of their covalent radii plus 0.1 Å, and hollows of different stacking aren't told apart. Wavenumbers are with the slab held still, so by the reduced mass the stretch of a bond to one of its atoms is too low, by up to about half where that atom is much the lighter. The layer is held still too, so the stretch of a heavy atom's bond to one of its light atoms can be several times too low. The layer's copies are spectators, and whatever the equation names is added to them. Every structure has that same count, which stay whole on the slab but are arranged anew, and its energy is taken against the layer alone, as its own search arranged it, which needn't be the lowest way. What is added can squeeze the spectators into the rest of a small cell, which can cost more than on a wide face at this coverage. Only a metal atom that is added, bare or in a complex, may bond to spectators, and not if one of its ligands is their like. Any other bond to one counts as another species, and so as another step. Whether such a layer would form, or last at a process's temperature, isn't tested here.", "the_layer_alone_in_rev-vdW-DF2": {"copies_by_their_bonds": {"C to 1 Ir": 9}}, "known_errors": ["Against 9 binding energies of H, O and small molecules on Ru, Rh and Ir, derived from measurements, the mean absolute error was 0.33 eV (29% of the mean size) in rev-vdW-DF2, 0.49 (43%) in r²SCAN+rVV10, 0.33 (29%) in optB88-vdW and 0.29 (25%) in RPBE. In rev-vdW-DF2, all of them were too strong. RPBE's error is mostly that of NH₃ and two alkanes, which it binds too weakly or not at all. In rev-vdW-DF2, 7 differences between them of over 0.2 eV (0.61 on average) were 25% off, and 100% had the right sign. So rev-vdW-DF2 missed our pass mark (0.2 eV and 25%, with differences under 50% off and 85% right in sign). Trends between faces are barely tested. No measured case had a halogen, a precursor or a large ligand, or was on Mo or a compound.", "That check is of clean faces. Among spectators only two values were checked, water's binding among O on Ru and CO's barrier to burning among O on Rh (with 0.44 of a layer, against the measured 0.5), and the mean absolute error was 0.18 eV (20% of the mean size) in rev-vdW-DF2, 0.33 (37%) in r²SCAN+rVV10, 0.18 (21%) in optB88-vdW and 0.27 (30%) in RPBE. These are too few for a pass.", "A lower arrangement may exist. A fragment that is no step's reactant has seldom had such a start.", "Of 161 random states and tops on covered faces, a search twice as long from another seed found one lower by over 0.1 eV for 29 (18%), by 1.12 eV at most, and only a higher one for 25. It found one for 1 of the 2 that had none.", "In 14 random cases with no spin in the narrower cells, VASP's r²SCAN+rVV10 gave the saddles' heights over their two ends within 0.008 eV of this program's on average (1.0% of their mean size), and 0.04 eV at worst."], "search": "The learned potential PET-MAD relaxed 68 starts, and then 32 changes to the lowest. Some were set aside, as a spectator broke up (19 starts); a spectator rose out of contact with the slab (6 starts). Another learned potential relaxed the lowest again. DFT relaxed 4 of the proposed structures.", "reaction": "CH3(g) → CH3*", "its_energy_eV": {"covered": {"rev-vdW-DF2": -1.46, "r²SCAN+rVV10": -1.38, "optB88-vdW": -1.4, "RPBE": -0.48, "range": "0.98 eV, 83% of their mean size (0.08 eV without RPBE)", "signs": "agree"}, "clean": {"rev-vdW-DF2": -2.71, "r²SCAN+rVV10": -2.73, "optB88-vdW": -2.6, "RPBE": -2.18}}, "rise_from_the_clean_face_eV": {"rev-vdW-DF2": 1.25, "r²SCAN+rVV10": 1.35, "optB88-vdW": 1.2, "RPBE": 1.7, "range": "0.50 eV, 36% of their mean size (0.15 eV without RPBE)", "signs": "agree"}, "in_rev-vdW-DF2": {"bonded": "C to 1 Ir", "bonded_on_the_clean_face": "C to 2 Ir; H to 1 Ir", "bonds_to_the_slab_Å": {"C1–Ir(s)": [2.08]}, "own_bonds_Å": {"C1–H2": 1.09, "C1–H3": 1.1, "C1–H4": 1.09}, "bader_charge_e": -0.14, "bader_charges_e": {"C1": -0.16, "H2": 0.01, "H3": 0.01, "H4": 0.01}, "work_function_eV": {"the_layer_alone": 4.86, "with_it": 4.84}, "wavenumbers_cm-1": "201 262 341 489 655 708 1162 1365 1398 2932 3037 3070", "to_the_nearest_spectators_Å": ["H2–H(l) 1.88", "H4–H(l) 1.93", "H3–H(l) 2.09"], "structure_Å": "C1 0.00 0.00 1.92; H2 -0.17 1.06 2.15; H3 -0.65 -0.62 2.55; H4 1.04 -0.24 2.14; Ir(s) -0.55 -0.45 -0.04; H(l) -0.05 2.75 1.35; H(l) 2.54 0.67 1.33; H(l) -2.46 0.41 2.51"}, "run_times": ["a search for a fragment's layers with the learned potential PET-MAD (136 atoms): 8,563 s on 16 vCPUs (AMD EPYC).", "anneals by molecular dynamics, and relaxations with a learned potential, and not DFT, 2 runs (108 to 112 atoms): 134 to 151 s each on one shared H100.", "relaxations with a learned potential, and not DFT, 3 runs (108 to 112 atoms): 1 to 2 s each on one shared H100.", "rev-vdW-DF2 relaxation of a slab in our DFT code, 12 runs (108 to 112 atoms): 66 to 1,172 s each on 16 vCPUs (AMD EPYC, Intel Xeon).", "rev-vdW-DF2 single point on a slab in our DFT code, with a search for lower electronic states, 4 runs (108 to 112 atoms): 40 to 860 s each on 16 vCPUs (AMD EPYC, Intel Xeon).", "a search for a fragment's poses with the learned potential PET-MAD (76 atoms): 138 s on 16 vCPUs (Intel Xeon).", "a search for a fragment's poses among spectators with the learned potential PET-MAD (112 atoms): 391 s on 16 vCPUs (Intel Xeon).", "r²SCAN+rVV10 single point on a slab in our DFT code, with a search for lower electronic states, 2 runs (108 to 112 atoms): 154 to 321 s each on 16 vCPUs (AMD EPYC, Intel Xeon).", "optB88-vdW single point on a slab in our DFT code, with a search for lower electronic states, 2 runs (108 to 112 atoms): 59 to 65 s each on 16 vCPUs (AMD EPYC, Intel Xeon).", "RPBE single point on a slab in our DFT code, with a search for lower electronic states, 2 runs (108 to 112 atoms): 44 to 199 s each on 16 vCPUs (AMD EPYC, Intel Xeon).", "rev-vdW-DF2 force constants of an adsorbate by finite differences in our DFT code (112 atoms): 562 s on 16 vCPUs (Intel Xeon)."]}